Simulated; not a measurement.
{"formula": "LiInGaCl5", "space_group": "C2/c", "property": "Bader charges", "method": {"name": "r²SCAN+rVV10, with Bader's analysis of the density", "program": "our DFT code", "known_error": "In our tests on over 100 crystals, our DFT code's and VASP's mean charges of an element differed by 0.01 e in the median, and by about 0.3 e at most, in perchlorates, where our DFT code's match a calculation with all the electrons."}, "notes": ["Sites are numbered by element in the order of the structure's list, and are given only where an element's atoms differ by 0.05 e or more.", "A Bader charge is not an oxidation state: in a salt it's usually smaller, and in an alloy it also counts how the atoms share the space.", "Our own script averages the atoms' charges, and gives any maximum of the density on a bond between two like atoms of a non-metal or metalloid to those atoms.", "The remaining notes are on the crystal's structure and ground state.", "The gap of a halide in r²SCAN+rVV10 is typically 25 to 35% too narrow, by our tests."], "structure": {"cell": {"a": 8.938, "b": 11.523, "c": 8.721, "beta": 111.6}, "sites": [["Li", "4a", 0, 0, 0], ["In", "4e", 0, 0.3116, 0.25], ["Ga", "4e", 0, 0.6771, 0.25], ["Cl", "4e", 0, 0.0693, 0.25], ["Cl", "8f", 0.1198, 0.2111, 0.6252], ["Cl", "8f", 0.177, 0.4235, 0.9438]], "relaxed_in": "r²SCAN+rVV10", "starting_structure": "a calculated one from the Alexandria database"}, "values": {"mean_charges_e": {"Li": 0.92, "In": 0.81, "Ga": 1.66, "Cl": -0.68}, "charges_of_unlike_sites_e": {"Cl1": -0.82, "Cl2": -0.65, "Cl3": -0.63}, "mean_basin_volumes_Å3": {"Li": 3.9, "In": 30.2, "Ga": 11.0, "Cl": 32.7}}, "ground_state": {"method": "r²SCAN+rVV10", "program": "our DFT code", "energy_above_hull_meV_per_atom": 34, "magnetic_order": "none"}, "run_times": {"this_property": ["Our DFT code, r²SCAN+rVV10 single point with Bader charges (16 atoms, 100 k-points): 24 s on 16 vCPUs (Intel Xeon)."]}}